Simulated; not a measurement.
{"material": "amorphous Si₉₀Zr₁₀ oxynitride with 20% N", "nominal_atomic_percent": {"N": 12.9, "O": 51.61, "Si": 31.94, "Zr": 3.55}, "how_its_cells_were_made": "The learned potential PET-MAD-S 1.6 cooled 6 melts of about 100 atoms (starting temperature 3800 to 4300 K) at 84 to 95 K/ps, with its pressure corrected to DFT's, to 45% of their starting temperature, and then to 300 K in a few ps. VASP, in r²SCAN+rVV10 without spin, then relaxed each glass's atoms and volume at 0 K. Springs kept the hot anions from pairing. So fast a quench leaves more disorder than a real glass has, and the composition may really crystallise or unmix.", "cell": "Number 3 of 6. One cell's values scatter about the glass's.", "atoms_in_the_cell": {"N": 12, "O": 50, "Si": 31, "Zr": 3}, "structure": {"method": "A learned potential's quench, last relaxed in r²SCAN+rVV10 by our DFT code.", "cubic_cell_side_angstrom": 10.874, "positions_angstrom": {"N": [[5.99, 8.91, 9.4], [2.05, 7.2, 4.79], [9.6, 2.0, 8.47], [4.18, 8.44, 0.94], [10.81, 8.62, 3.82], [0.42, 5.67, 3.07], [10.59, 8.33, 0.99], [0.98, 2.46, 6.24], [7.63, 5.56, 9.27], [8.1, 9.49, 0.21], [7.26, 10.63, 4.61], [7.59, 5.18, 4.77]], "O": [[10.26, 5.46, 8.08], [7.86, 1.35, 6.57], [9.03, 6.87, 2.68], [8.47, 9.28, 2.74], [5.64, 4.21, 3.23], [7.76, 0.22, 8.96], [3.95, 0.07, 1.61], [1.18, 6.19, 10.41], [7.22, 9.64, 7.06], [3.38, 9.6, 9.32], [3.18, 9.38, 3.46], [0.8, 2.87, 3.38], [10.29, 10.36, 9.69], [8.97, 4.17, 2.67], [8.81, 1.23, 0.11], [7.51, 2.5, 4.16], [3.2, 4.32, 10.27], [6.43, 6.87, 0.91], [3.78, 1.21, 10.08], [7.7, 0.73, 2.23], [9.83, 5.62, 0.63], [4.5, 6.93, 9.99], [7.53, 7.9, 4.72], [4.26, 2.67, 1.3], [8.13, 6.66, 6.93], [8.56, 3.95, 7.2], [2.67, 0.74, 7.67], [6.1, 0.71, 0.27], [5.78, 9.18, 2.94], [1.46, 9.86, 5.51], [10.0, 6.54, 5.21], [5.32, 4.78, 8.15], [5.4, 1.28, 3.35], [9.61, 7.68, 9.76], [5.79, 4.1, 10.67], [1.37, 4.08, 1.19], [4.2, 5.49, 1.4], [3.3, 3.21, 7.41], [3.81, 8.43, 5.88], [9.58, 10.05, 5.98], [3.4, 5.74, 6.7], [3.37, 1.75, 5.21], [9.76, 3.26, 5.02], [10.74, 0.7, 4.32], [0.91, 3.65, 9.46], [6.9, 2.84, 8.72], [4.95, 6.4, 4.69], [2.87, 4.3, 3.45], [5.1, 4.0, 5.63], [5.22, 0.24, 8.1]], "Si": [[4.27, 4.41, 7.03], [2.58, 1.97, 6.59], [4.8, 6.85, 0.77], [1.42, 4.27, 2.81], [9.77, 5.5, 2.26], [7.2, 9.17, 3.75], [4.43, 8.6, 10.04], [9.68, 9.18, 10.64], [3.59, 6.82, 5.52], [0.18, 2.26, 4.74], [1.62, 4.58, 10.55], [8.04, 10.66, 6.09], [3.74, 0.25, 8.76], [8.46, 3.78, 4.17], [4.35, 4.13, 0.5], [9.23, 0.74, 9.5], [4.3, 9.5, 2.28], [10.82, 10.04, 4.89], [8.12, 2.43, 7.74], [8.36, 6.64, 5.32], [0.44, 6.95, 4.28], [6.96, 1.09, 3.6], [7.64, 0.25, 0.7], [6.45, 4.34, 9.22], [2.58, 8.88, 4.88], [8.66, 5.49, 7.93], [5.89, 5.07, 4.55], [9.75, 8.35, 2.51], [6.52, 10.19, 8.41], [10.65, 6.87, 10.86], [4.58, 1.16, 0.61]], "Zr": [[7.33, 7.54, 10.21], [10.81, 3.52, 7.79], [4.25, 2.83, 3.76]]}}, "density": {"method": "The volume that VASP's r²SCAN+rVV10 gave after the learned potential's quench.", "known_error": "It was 4% from the measured density (root mean square) in 45 oxide glasses and dense films.", "g_per_cm3": 2.73}, "thermal_conductivity": {"method": "Calculated by the harmonic theory of Allen and Feldman, in r²SCAN+rVV10 without spin, by our plane-wave PAW DFT code. That relaxed the cell's atoms again at its volume, to 0.003 eV/Å, and found its force constants by perturbation theory, at 500 eV and Γ. They were interpolated to 4×4×4 wavevectors, with the long-ranged forces of the Born charges. A mode's diffusivity sums its couplings to the others by the heat flux, and we gave that sum's delta function a Gaussian's standard deviation of 1.7 meV, which is four spacings of the lower half of the modes. The modes have Bose–Einstein statistics, and the structure is frozen at every temperature. Anharmonicity, the long free paths of sound waves, any electrons' heat and a film's interfaces are left out.", "known_error": "It usually reads low, and it failed its check on films. For about 55 bulk oxide glasses at room temperature, it gave a median 0.8 of the measured value, and 0.65 to 1.1 for eight in ten. About a quarter of those were measured as diffusivities, which we multiplied by our own heat capacities. For 19 oxide and nitride films the median was 0.8 too, but that range was 0.5 to 1.6, and it predicted the changes between one laboratory's films no better than assuming none. In–Zn and In–Ga–Zn oxides read 0.45 to 0.75, and no oxide of Hf or Zr could be checked. Other temperatures are nearly unchecked, and the cold values can be much lower still, as Si₃N₄'s was at 100 K.", "at_300_k_w_per_m_k": 0.869, "along_x_y_and_z_at_300_k_w_per_m_k": [0.799, 0.998, 0.809], "by_temperature_w_per_m_k": {"100 K": 0.396, "150 K": 0.572, "200 K": 0.7, "250 K": 0.795, "300 K": 0.869, "400 K": 0.971, "500 K": 1.04, "600 K": 1.08}}, "dielectric_response": {"method": "Perturbation theory in r²SCAN+rVV10 by our DFT code, on a shifted 2×2×2 mesh, with the ions' part from the harmonic modes at Γ. One soft mode can dominate that part in a cell.", "known_error": "These weren't themselves checked against measurements. In 356 oxide cells both constants were a median 2% above those of a method in VASP, whose static constant erred by about 25% against measured oxides. That one was 1.6 to 1.8 times too high for five of nine films with much La or Zr, and only 0.4 to 0.6 of the four highest measured constants, those of Nb₂O₅, SrTa₂O₆, LaLuO₃ and a bismuth borate.", "electronic_dielectric_constant": 2.69, "static_dielectric_constant": 5.46, "mean_born_charges_e": {"N": -2.09, "O": -1.74, "Si": 3.22, "Zr": 4.18}}, "run_times": ["r²SCAN+rVV10 relaxation, perturbation theory with a field and Allen–Feldman sums in our DFT code (96 atoms): 382 s on 16 vCPUs (AMD EPYC)."]}